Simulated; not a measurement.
{"formula": "Rb3Bi3USe8", "space_group": "R-3m", "property": "magnetic ordering temperature, exchange couplings and magnons", "method": {"name": "r²SCAN linear response, with a classical Monte Carlo", "program": "The DFT code and UppASD 6.0.2", "known_error": "Our tests had too few crystals with such spins to give its error."}, "notes": ["These values belong to the calculated collinear order, which may well not be the real one, and another order would have others.", "The spins are turned slightly, with all the electrons free to relax, and the energy is mapped on E = −Σ J e·e over pairs of unit vectors, so a positive J favours parallel spins.", "The response is on a k-mesh of 18 points, with 312 empty bands and a smearing of 0.05 eV.", "The Curie–Weiss temperature is much rougher than an ordering temperature, and can have the wrong sign where couplings compete.", "With the same couplings, quantum spins S would have mean-field and Curie–Weiss temperatures (S + 1)/S times as large as these classical ones.", "The remaining notes are on the crystal's structure and ground state.", "A partly filled 5f shell has several states in r²SCAN, and a calculation can end in one that is up to 0.1 eV per atom above the lowest, with another gap and another ranking of the magnetic orders.", "The ground state's moments on uranium are the spins alone, without the orbital moments that spin–orbit coupling brings. The real moments on uranium, and their order, may be quite different, or they may vanish.", "r²SCAN puts the filled 5f levels of uranium too high and the empty ones too low, so the real gap may be much wider than r²SCAN's.", "The ground state's band edges weren't searched for again with spin–orbit coupling, so its gap with that may be too wide. The ground state's two gaps alone don't show whether spin–orbit coupling has inverted the bands.", "With spin–orbit coupling a gap in r²SCAN+rVV10 is usually too narrow, unless the bands are inverted, so it needn't be nearer the real one than the gap without.", "r²SCAN+rVV10 can choose the wrong magnetic order, or give one to a crystal that really has none."], "caution": "Some of these results are doubtful; see the notes after them.", "structure": {"cell": {"a": 8.468, "c": 24.206}, "sites": [["Rb", "9d", 0.5, 0, 0.5], ["Bi", "9e", 0.5, 0, 0], ["U", "3a", 0, 0, 0], ["Se", "6c", 0, 0, 0.265], ["Se", "18h", 0.1621, 0.8379, 0.0659]], "relaxed_in": "r²SCAN+rVV10", "starting_structure": "a calculated one from the Alexandria database"}, "values": {"neel_temperature_K": null}, "ground_state": {"method": "r²SCAN+rVV10", "program": "dft", "energy_above_hull_meV_per_atom": 4, "magnetic_order": "antiferromagnetic"}, "notes_on_the_results": {"notes": ["Because of the f moments of U, none of the figures below is given as a value.", "In this calculation it is an insulator. Its spins are U 2.00 μB, with what they induce around them. Spin–orbit coupling is left out, and the functional describes the f moments of U badly, so what follows may be far from the truth.", "The chief couplings in meV, each with the first atom's number of such neighbours and how their spins lie: U–U −0.20 (4 at 8.47 Å, opposed), −0.12 (2 at 8.47 Å, parallel).", "All of one atom's couplings add up to: U +0.54 meV. In such a sum each counts as positive where it favours this order. The model fades them out between 7 and 14 Å, and each sum is of the faded ones, though the chief couplings are given whole. Pairs that the crystal's symmetry relates have different couplings in this order, which no Heisenberg model on a rigid lattice would give. One cause may be that the order strains the cell, so that the pairs' lengths differ from those listed by up to 0.02 Å. The couplings are therefore averaged, and then add up to: U +0.31 meV. In the model, parallel spins lie 0.63 meV per spin above this order, with the structure held.", "Cooled in UppASD, the model ends in a spiral or canted state, 0.07 meV per spin below this order. That gain is 32.2% of the cooled state's energy. In that state the U–U pairs at 8.47 Å that are parallel in this order have a mean cosine of −0.50, and the U–U pairs at 8.47 Å that are opposed in this order have a mean cosine of −0.50. That is for the averaged couplings. With those that were calculated, a small turn lowers this order's energy.", "In a classical Monte Carlo (UppASD) the cooled state orders at 0.54 K, against 1.8 K in mean field. That state isn't the collinear order that was calculated. Couplings from small turns may not hold so far from the calculated order, so they suggest only that turning some spins would lower it. In one direction its order has next to no stiffness, since its layers or chains are hardly coupled or since couplings cancel, and a lone layer or chain of such spins never quite orders. So the Monte Carlo's figure is only an estimate: the temperature at which the order spreads across the finite sample that was simulated, or across one of its layers. Whether and where the real crystal orders would depend on its anisotropy and on quantum fluctuations, which are left out. The Curie–Weiss temperature is −3.6 K for these classical spins.", "In our tests this response put near neighbours' couplings up to about 4 meV too far in favour of the order that it started from. With couplings as weak as these, that can decide whether the order is stable, and raise its temperature and its magnons' energies and speeds.", "The remaining notes are on the crystal's structure and ground state.", "In its magnetic order, a distortion strains the crystal by up to 0.3%, which is averaged out in the structure that is given."]}, "run_times": {"this_property": ["r²SCAN single point (30 atoms, 18 k-points, spin-polarised, light settings): 14 s on 16 vCPUs (Intel Xeon).", "r²SCAN single point with exchange couplings (30 atoms, 18 k-points, spin-polarised): 8.4 min on 32 vCPUs (Intel Xeon).", "UppASD, classical Heisenberg Monte Carlo temperature scan with the model's ground state (2 spins and 18 couplings per cell, supercells of some thousands of spins): 51 s on 16 vCPUs (Intel Xeon).", "Together these used 4.8 vCPU-hours."]}}